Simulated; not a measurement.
{"formula": "InSiTe", "space_group": "R-3m", "property": "point defect", "of": {"defect": "I on Te's site"}, "method": {"name": "HSE06 supercell at one k-point, with the atoms held where r²SCAN+rVV10 left them after a search in PBEsol, and corrected for its size", "program": "VASP 6.6.1, with our DFT code for the band gap and the permittivities, and pydefect 0.10.1 for the correction"}, "notes": ["Charges from +1 to −1 were calculated, in a supercell of 48 atoms whose images lie 10.9 Å apart. There, at one mean-value k-point, away from Γ, VASP relaxed twelve defect structures with PBEsol, and then, with r²SCAN+rVV10, the best at each charge that the defect held. A relaxation stops, often at its first step in the second functional, once it is predicted to gain under 4 meV more in the first or 8 meV in the second, and that gain is counted. One that runs out of steps may have up to 50 meV left. The size correction (after Kumagai and Oba) uses a static permittivity of 9.0 to 12.2 by axis.", "Only the nearest neighbours are listed, so longer bonds may be left out.", "A shallow level's depth isn't the hybrid's own, since the model takes its mass and permittivity from the study in r²SCAN.", "The remaining notes are on the crystal's structure and ground state.", "Without spin–orbit coupling, a narrow gap in r²SCAN+rVV10 of a compound of Sb, Te, Hg or Tl can be too wide as well as too narrow.", "With spin–orbit coupling a gap in r²SCAN+rVV10 is usually too narrow, so it needn't be nearer the real one than the gap without."], "caution": "Some of these results are doubtful; see the notes after them.", "structure": {"cell": {"a": 4.104, "c": 36.788}, "sites": [["In", "6c", 0, 0, 0.2463], ["Si", "6c", 0, 0, 0.1761], ["Te", "6c", 0, 0, 0.3799]], "relaxed_in": "r²SCAN+rVV10", "starting_structure": "a guess, made by putting other elements into a structure that a learned potential had relaxed, and scaling its cell"}, "values": {"host_band_gap_eV": 0.9, "stable_charges": [1, 0], "transition_levels": [{"charges": "+1/0", "above_valence_band_eV": 0.88, "below_conduction_band_eV": 0.02, "kind": "shallow donor"}]}, "ground_state": {"method": "r²SCAN+rVV10", "program": "our DFT code", "energy_above_hull_meV_per_atom": 100, "magnetic_order": "none"}, "notes_on_the_results": {"notes": ["VASP then ran HSE06 on three of the defect's structures and on the perfect cell, with the atoms held. Those are the states that were stable in r²SCAN or might become so, and the hybrid hasn't tested any other charge. The valence-band top is the perfect cell's highest level, moved by r²SCAN's step from its k-point to the true top, and the gap of 0.9 eV is HSE06's by our DFT code. These values leave out spin–orbit coupling, which narrows the ground state's gap by 0.11 eV.", "As the Fermi level rises through the gap, the defect's charge goes from +1 to 0. (+1/0) is shallow: no deeper state of its electron was found, and a hydrogen-like model with a calculated band mass of 0.16 free-electron masses binds it by roughly 0.018 eV. No negative state was found to be stable in the gap (though the crossing (+1/−1) lies only 0.14 eV inside the conduction band).", "Counting from the valence-band top, the study from r²SCAN+rVV10's energies, in the same gap, has (+1/0) shallow, about 0.018 eV from the conduction-band bottom by a hydrogen-like model.", "At a charge of +1, it has 3 In at 2.95 Å, where Te had 3 In at 2.80 Å.", "In HSE06 some of the charge is in a band at a charge of 0, so that state is left out.", "At a charge of −1 the extra electrons spread widely from each of the search's usual starting structures that settled in PBEsol, whose conduction band lies too low. So four distorted starting structures were relaxed again at a k-point where that band lies 0.31 eV higher. The lowest structure that kept those electrons localised gave no such state back at the usual k-point, with its atoms held. A DX centre isn't ruled out.", "These further numbers aren't settled. A state at a charge of 0 isn't counted, since some of the charge is in a band. If it is counted, then by HSE06's own states, at +1, 0 and −1, (+1/0) lies 0.03 eV inside the conduction band. The energy of so spread an electron depends on the cell. At its one k-point, the perfect crystal's lowest empty level lies 0.34 eV above the conduction-band bottom, and the electron gains up to 0.09 eV by exchange with itself.", "The remaining notes are on the crystal's structure and ground state.", "The crystal's relaxation moved far from the starting structure."], "on_the_method": {"known_error": "Twenty donors' levels were 0.13 eV from measured ones on average, but the eight deeper than 0.1 eV were 0.3 off and the worst 1.2."}}, "run_times": {"this_property": ["Our DFT code, r²SCAN single point, 2 runs (6 atoms): 5 s (256 k-points) and 7 s (64 k-points) on 4 vCPUs (AMD EPYC).", "Our DFT code, r²SCAN single point with band energies, 2 runs (6 atoms, 128 k-points): 5 s (bands at 3 k-points) and 8 s (bands at 89 k-points) on 4 vCPUs (AMD EPYC).", "Our DFT code, HSE06 single point with band energies (6 atoms, 100 k-points, bands at 1 k-point): 41 s on 16 vCPUs (AMD EPYC).", "Our DFT code, r²SCAN single point with band energies (6 atoms, 98 k-points, bands at 4 k-points): 6 s on 4 vCPUs (AMD EPYC).", "Our DFT code, r²SCAN DFPT Γ-point phonons, permittivity and Born charges with their ground state (6 atoms, 256 k-points, further k-points of its own for the field's response): 70 s on 16 vCPUs (AMD EPYC).", "pydefect, finite-size charge corrections, 14 runs: 2 to 4 s each on 4 vCPUs (AMD EPYC), summing to 45 s.", "Its runs, timed or not, include those on the perfect crystal, and the semilocal search for the defect's structures."]}}